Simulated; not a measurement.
{"formula": "Sr4BiNTe", "space_group": "I4mm", "property": "dielectric response", "method": {"name": "r²SCAN perturbation theory for the field, and r²SCAN+rVV10 finite displacements for the vibrations, at 0 K", "program": "dft", "known_error": "In our tests against measurements, in r²SCAN, electronic permittivities of main-group and closed-shell compounds were typically 4% too high (65 crystals), and static ones under 20 were 4% off (85, mostly measured at room temperature)."}, "notes": ["In our tests on crystals that have gaps under 1.5 eV and no Pb or Bi, the electronic permittivity was up to 40% off.", "The indices and the reflectance, at normal incidence, hold well below the gap and above the vibrations, and the polarisability is by Clausius and Mossotti's relation. A single permittivity is a mean over directions, and the single index and the reflectance follow from the mean electronic permittivity. The principal indices are listed lowest first, and the birefringence is their spread.", "Tensors have x along a and y in the plane of a and b, and a Born tensor is that of the atom at its site's listed position, with a row for each direction of the field. An element's sites are numbered in the structure's order.", "The listed frequencies are harmonic, at Γ and transverse, with each degenerate set given once. Stability away from Γ wasn't calculated.", "The static permittivity is for a cell that keeps its shape, so it leaves out any part from a piezoelectric strain.", "The remaining notes are on the crystal's structure and ground state.", "Without spin–orbit coupling, the gap in r²SCAN+rVV10 of a compound of Pb, Bi or Po can be far wider than the real one, as it is in PbTe and Bi₂Te₃.", "With spin–orbit coupling a gap in r²SCAN+rVV10 is usually too narrow, so it needn't be nearer the real one than the gap without."], "caution": "Some of these results are doubtful; see the notes after them.", "structure": {"cell": {"a": 5.073, "c": 17.073}, "sites": [["Sr", "2a", 0, 0, 0], ["Sr", "2a", 0, 0, 0.3198], ["Sr", "4b", 0, 0.5, 0.1603], ["Bi", "2a", 0, 0, 0.8003], ["N", "2a", 0, 0, 0.1457], ["Te", "2a", 0, 0, 0.5173]], "relaxed_in": "r²SCAN+rVV10", "starting_structure": "a calculated one, made by putting other elements into a structure from the Materials Project or the Crystallography Open Database and relaxing it with the learned potential PET-OMat"}, "values": {"static_permittivity": 17.5, "electronic_permittivity": 7.22, "ionic_permittivity": 10.3, "refractive_index": 2.69, "principal_refractive_indices": [2.612, 2.722, 2.722], "birefringence": 0.11, "reflectance_below_the_gap": 0.209, "electronic_polarisability_Å3_per_formula_unit": 35.4, "static_permittivity_tensor": [[18.6, 0, 0], [0, 18.6, 0], [0, 0, 15.1]], "electronic_permittivity_tensor": [[7.41, 0, 0], [0, 7.41, 0], [0, 0, 6.82]], "born_charges_e": [{"site": "Sr1", "mean": 2.51, "tensor": [[2.27, 0, 0], [0, 2.27, 0], [0, 0, 2.99]]}, {"site": "Sr2", "mean": 2.38, "tensor": [[2.5, 0, 0], [0, 2.5, 0], [0, 0, 2.15]]}, {"site": "Sr3", "mean": 2.22, "tensor": [[2.47, 0, 0], [0, 2.42, 0], [0, 0, 1.78]]}, {"site": "Bi", "mean": -2.83, "tensor": [[-3.01, 0, 0], [0, -3.01, 0], [0, 0, -2.45]]}, {"site": "N", "mean": -3.97, "tensor": [[-4.15, 0, 0], [0, -4.15, 0], [0, 0, -3.61]]}, {"site": "Te", "mean": -2.54, "tensor": [[-2.5, 0, 0], [0, -2.5, 0], [0, 0, -2.63]]}], "infrared_active_frequencies_cm-1": [60, 78, 88, 89, 92, 102, 109, 160, 161, 313, 317], "permittivity_that_each_adds": [0.07, 3.54, 0.7, 0.44, 1.2, 0.61, 0.67, 0.07, 0.25, 1.99, 0.71], "other_optical_frequencies_cm-1": [98], "highest_polar_longitudinal_frequency_cm-1": 375}, "ground_state": {"method": "r²SCAN+rVV10", "program": "dft", "energy_above_hull_meV_per_atom": 31, "magnetic_order": "none"}, "notes_on_the_results": {"notes": ["The least direct gap is only 1.04 eV in r²SCAN+rVV10, whose gaps are usually too narrow, and spin–orbit coupling is left out, so the electronic permittivity and the figures that follow from it may be far off.", "Of the 10.3 that the ions add to the mean permittivity, 3.54 comes from the vibration at 78 cm⁻¹ (kinetic energy 60% Sr and 36% Te), 1.99 from that at 313 cm⁻¹ (94% N) and 1.20 from that at 92 cm⁻¹ (78% Sr and 22% Bi). The polar vibrations' mean frequency, weighted by what each adds and taken over inverse squares, is 100 cm⁻¹.", "The lowest optical vibration's kinetic energy is 45% Bi, 33% Te and 22% Sr, and the highest one's 91% N."]}, "run_times": {"this_property": ["r²SCAN+rVV10 finite-difference Γ-point phonons with their ground state (7 atoms, 100 k-points): 30 s on 16 vCPUs (Intel Xeon 6975P-C).", "r²SCAN DFPT permittivity and Born charges with their ground state (7 atoms, 100 k-points, further k-points of its own for the field's response): 25 s on 16 vCPUs (AMD EPYC).", "Together these used 15 vCPU-minutes."]}}